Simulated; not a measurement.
{"fragment": "Si2", "formula": "Si2", "face": "Mo(110)", "about": "Part of a survey of atoms and small clusters of C, B, Si and P, some with N or O, which a precursor or co-reactant might leave in the thermal atomic layer deposition of Mo on itself. The slab was cut from the crystal at rev-vdW-DF2's lattice (a = 3.149 Å), and is 6.7 Å thick, with its lowest 50% of atoms held. In rev-vdW-DF2's tests of this slab with Cl, CO and an adatom, a finer k-mesh than the energies' moved an energy of adsorption by up to 0.03 eV (1.5%), a wider cell (where the site was the same) by 0.02 eV (0.8%), and more held layers by 0.02 eV (0.9%), where the percentages are of those energies' mean size. ", "method": "Plane-wave PAW DFT. rev-vdW-DF2 made the structures and vibrations, from starts that learned potentials proposed, and r²SCAN+rVV10, optB88-vdW and RPBE are single points on those structures. optB88-vdW is close kin to rev-vdW-DF2, so their agreement shows little, and RPBE has no dispersion, so it binds large fragments too weakly. A star marks what is adsorbed. Each fragment is alone in its cell on a clean face, where a film that grows is crowded and rough. Energies are electronic, with no zero-point energy unless they say so. The slab is Mo64, with its lowest 32 atoms held, in a cell of 1.12 nm² by 22.5 Å, with a dipole correction. Its k-mesh is 2×2 shifted for structures and 3×3 for energies, which are extrapolated from a Gaussian smearing of 0.2 eV. Each energy had a search for lower electronic states. rev-vdW-DF2's also tested for a magnet, and the other methods have spin only where it found one. Free molecules and solids were relaxed in rev-vdW-DF2 too, in cells and meshes of their own, and each method has one cutoff for them and the slab. Atoms count as bonded within 1.22 times the sum of their covalent radii plus 0.1 Å, and hollows of different stacking aren't told apart. Wavenumbers are with the slab held still, so by the reduced mass the stretch of a bond to one of its atoms is too low, by up to about half where that atom is much the lighter.", "search": "The learned potential PET-MAD relaxed 40 starts, which were made by docking it at random sites. It then tried 16 changes to the lowest. Another learned potential relaxed 48 more starts. DFT relaxed 2 of the proposed structures.", "known_errors": ["Against 9 binding energies of H, O and small molecules on Ru, Rh and Ir, derived from measurements, the mean absolute error was 0.33 eV (29% of the mean size) in rev-vdW-DF2, 0.49 (43%) in r²SCAN+rVV10, 0.33 (29%) in optB88-vdW and 0.29 (25%) in RPBE. In rev-vdW-DF2, all of them were too strong. RPBE's error is mostly that of NH₃ and two alkanes, which it binds too weakly or not at all. In rev-vdW-DF2, 7 differences between them of over 0.2 eV (0.61 on average) were 25% off, and 100% had the right sign. So rev-vdW-DF2 missed our pass mark (0.2 eV and 25%, with differences under 50% off and 85% right in sign). Trends between faces are barely tested. No measured case had a halogen, a precursor or a large ligand, or was on Mo or a compound.", "No measured case had B, Si, P, a bare cluster or a C–C scission, and the error in an energy of formation grows with each atom.", "A random 75 early fragments were searched again, about three times as hard and from another seed. In rev-vdW-DF2 that found a state over 0.1 eV lower (3% of a mean formation energy) in 6 of them, by at most 0.8 eV. The larger ones among them had had about 50 to 65 starts on PET-MAD, where later ones have 112."], "first_starts_that_became_something_else_on_PET-MAD": {"2 Si*": 2}, "formation_energy_eV": {"reaction": "2 SiH4(g) → Si2* + 4 H2(g)", "rev-vdW-DF2": -2.38, "r²SCAN+rVV10": -2.48, "optB88-vdW": -2.13, "RPBE": -1.87, "range": "0.61 eV, 28% of their mean size (0.35 eV without RPBE)", "signs": "agree"}, "formation_energy_per_atom_eV": {"rev-vdW-DF2": -1.19, "r²SCAN+rVV10": -1.24, "optB88-vdW": -1.06, "RPBE": -0.94}, "in_rev-vdW-DF2": {"bonded": "Si to 4 Mo (×2)", "bonds_to_the_slab_Å": {"Si1–Mo(s)": [2.48, 2.52, 2.77, 3.0], "Si2–Mo(s)": [2.48, 2.52, 2.77, 2.98]}, "own_bonds_Å": {"Si1–Si2": 2.44}, "bader_charge_e": -0.53, "bader_charges_e": {"Si1": -0.26, "Si2": -0.26}, "work_function_eV": {"clean": 4.84, "with_it": 4.91}, "d_band_centre_of_the_bonded_atoms_when_clean_eV": -0.21, "largest_move_of_a_slab_atom_Å": 0.1, "wavenumbers_cm-1": "126 164 223 280 283 318", "poses_and_their_eV_above_it_on_the_structures_mesh": [["Si to 4 Mo (×2)", 0.0], ["Si to 3 Mo (×2)", 0.95]], "structure_Å": "Si1 0.00 0.00 1.89; Si2 -0.58 2.37 1.89; Mo(s) -0.77 -1.43 0.02; Mo(s) -1.71 1.11 0.02; Mo(s) 1.97 -1.36 0.09; Mo(s) 1.14 1.26 0.02; Mo(s) -2.54 3.73 0.09; Mo(s) 0.20 3.80 0.02"}, "run_times": ["a search for a fragment's poses with the learned potential PET-MAD (66 atoms): 79 s on 16 vCPUs (AMD EPYC).", "relaxations with a learned potential, and not DFT (66 atoms): 6 s on one shared H100.", "rev-vdW-DF2 relaxation of a slab, 3 runs (64 to 66 atoms): 29 to 165 s each on 16 vCPUs (AMD EPYC, Intel Xeon).", "rev-vdW-DF2 single point on a slab, with a search for lower electronic states, 3 runs (64 to 66 atoms): 19 to 771 s each on 16 vCPUs (AMD EPYC, Intel Xeon).", "r²SCAN+rVV10 single point on a slab, with a search for lower electronic states, 2 runs (64 to 66 atoms): 123 to 409 s each on 16 vCPUs (AMD EPYC, Intel Xeon).", "optB88-vdW single point on a slab, with a search for lower electronic states, 2 runs (64 to 66 atoms): 37 to 83 s each on 16 vCPUs (AMD EPYC, Intel Xeon).", "RPBE single point on a slab, with a search for lower electronic states, 2 runs (64 to 66 atoms): 32 to 33 s each on 16 vCPUs (AMD EPYC).", "rev-vdW-DF2 force constants of an adsorbate by finite differences in the DFT code (66 atoms): 154 s on 16 vCPUs (AMD EPYC)."]}